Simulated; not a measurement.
{"film": "amorphous In₂O₃", "defect": "one added H", "method": "Plane-wave PAW DFT in VASP 6.6.1, with the potentials In_d, Ga_d_GW, Zn, O and H, at 450 eV, in a periodic amorphous cell of about 72 metal atoms, made self-consistent at the one k-point (¼, ¼, ¼). Each run begins with a rough one in PBEsol, which in a charged cell gives a BRMIX warning, as it starts from neutral atoms. Every run is a single point at a structure that r²SCAN relaxed in our DFT code, in a cell that a learned potential had quenched. A defect's structure is a minimum from a search about one site. It needn't be the lowest there, nor its charge the stable one. The cell has one defect for about 100 O, and a uniform background cancels any charge. Its O are matched to the perfect film's by the least movement, which also names any vacant site, and a distance from the defect is from the nearest of that site and its H. r²SCAN and LAK are meta-GGAs, and HSE06 is a screened hybrid. A quadrupole coupling, as NMR sees it, is C_Q = eQV_zz/h, where V_zz is the largest principal value in size of the electric field gradient at the nucleus, with the atoms at rest and no spin. η is that tensor's asymmetry, from 0 to 1, and near 1 the sign of C_Q means little. Q is 2.85783 for ²H, −25.58 for ¹⁷O, 772 for ¹¹⁵In, 107 for ⁷¹Ga and 122 for ⁶⁷Zn, in mb (Pyykkö, Mol. Phys. 116, 1328, 2018), the last good to 8%. The cores are frozen, so their polarisation is left out. The atoms described are any H, any hydroxyl's O, the nearest metal to any H on metal and, where electrons are trapped, the nearby metal or pair of metals whose spheres gain most s electrons in r²SCAN. Beside an H, those must also match the metals that hold the electrons in our DFT code. If that leaves no O or no metal, the most changed one is added, which is that within 4 Å whose 1s level the defect moves most, up or down. In, Ga and Zn count as bonded to O within 2.65, 2.35 and 2.5 Å, and to H within 2.45, 2.2 and 2.25, and H to O within 1.3.", "film's_making": "The film is modelled by 7 cubic, periodic and stoichiometric cells of 180 atoms, with no surface and no hydrogen of their own. A learned potential cooled each from a melt, at 30 K/ps from 1,900 to 700 K, at no pressure. Most compositions were cooled more slowly, but those like this one then tend to crystallise. 5 more of this film's cells were dropped for beginning to crystallise. r²SCAN relaxed the cells to zero pressure, though a cube keeps a shear stress of about 1 GPa, and aged them: it put a vacancy (neutral, and +2) or a proton at each O, or a hydride beside each metal atom, relaxed, undid that and relaxed again, and kept any form that was over 0.04 eV lower with no O–O or metal–metal bond. A wider search can still find lower ones. A sputtered or ALD film isn't made so, and its structure may differ.", "known_errors": "Against PySCF's r²SCAN with all electrons in 11 small molecules, the gradients at In, Ga and Zn were on average 10 to 12% too small with the usual potentials, and 2 to 4% with semicore ones, which free the next s and p shells. With either they were about 4% too small at O, and 3% too large at H. In four cells of amorphous InGaZnO₄, semicore potentials raised In's by 10%, Ga's by 9% and Zn's by 4%. No value here is corrected for that. In five defects' cells with the usual potentials, a cutoff of 600 eV or four k-points moved an element's in r²SCAN by under 1% on average. No larger cell was tried, and no second code has repeated a film.", "lab_check": "Against seven measured couplings of Zn, Ga and O in crystalline oxides and hydroxides, r²SCAN's median miss was 20%, which misses our bar of 15%, LAK's 20% and HSE06's 18%. r²SCAN's were 20 to 26% too small at three Ga, 43% at the one Zn, and up to 17% too large at three O. With semicore potentials, which we tried afterwards, its median miss was 18%. We found none at In or H, or in a film.", "series": "Quadrupole couplings: added H atoms in amorphous In₂O₃", "cell": {"name": "cell 1, site 90", "atoms_with_no_defect": "In72 O108", "side_Å": 13.46, "film's_density_g/cm³": 6.77}, "charge": "+1", "hydrogen_is": "a hydroxyl", "atoms_within_4_Å_of_the_defect_or_described_below,_by_their_numbers_in_this_cell,_xyz_in_Å": "H 180: 0.00 0.00 0.00; O 179: -0.53 0.45 0.78; O 90: 0.63 -0.65 -1.09; In 60: -0.99 0.00 -2.32; In 0: 0.60 -0.24 2.50; In 46: 0.56 -2.67 -0.10; In 14: -2.62 0.66 0.39; In 51: -0.23 2.63 0.75; O 123: -0.18 -2.11 1.79; O 150: 1.44 2.35 -0.39; O 151: -1.76 1.79 -1.30; In 33: 2.08 0.83 -1.77; O 111: 1.18 1.84 2.28; O 129: 2.71 -0.47 1.86; O 93: -2.79 -0.94 -1.72; O 161: 0.51 1.24 -3.21; O 116: -3.18 -1.07 1.31; O 86: -0.82 -3.26 -1.46; O 109: -2.15 2.41 1.74; In 49: 3.01 1.88 1.16; O 73: 2.65 -2.64 -0.45; O 166: 3.76 0.80 -0.49", "nuclei": [{"nucleus": "²H of atom 180", "is": "a hydroxyl's H", "neighbours_(and_how_many_O_each_metal_has)": "nearest O at 1.044 and 1.42 Å; its O has In at 2.14 Å (6 O), In at 2.17 Å (6 O), In at 2.20 Å (5 O)", "C_Q_MHz": {"r²SCAN": 0.108, "LAK": 0.101, "HSE06": 0.107}, "η": {"r²SCAN": 0.13, "LAK": 0.14, "HSE06": 0.13}}, {"nucleus": "¹⁷O of atom 179", "is": "a hydroxyl's O", "neighbours_(and_how_many_O_each_metal_has)": "In at 2.14 Å (6 O), In at 2.17 Å (6 O), In at 2.20 Å (5 O); H at 1.044 Å", "from_the_defect_Å": 1.04, "in_the_perfect_film": "In at 2.13 Å (5 O), In at 2.15 Å (6 O), In at 2.23 Å (6 O), In at 2.35 Å (6 O)", "moved_from_there_Å": 0.72, "in_the_perfect_film_in_r²SCAN": {"C_Q_MHz": 2.93, "η": 0.93}, "C_Q_MHz": {"r²SCAN": -2.82, "LAK": -3.15, "HSE06": 2.82}, "η": {"r²SCAN": 0.98, "LAK": 0.82, "HSE06": 0.97}}, {"nucleus": "¹¹⁵In of atom 33", "is": "the most changed metal within 4 Å", "neighbours": "O at 2.12, 2.15, 2.17, 2.17, 2.18 and 2.20 Å; nearest metal In at 3.15 Å", "from_the_defect_Å": 2.85, "in_the_perfect_film": "O at 2.13, 2.13, 2.14, 2.17, 2.18 and 2.18 Å; nearest metal In at 3.10 Å", "moved_from_there_Å": 0.35, "in_the_perfect_film_in_r²SCAN": {"C_Q_MHz": -113, "η": 0.65}, "C_Q_MHz": {"r²SCAN": -103, "LAK": -101, "HSE06": -110}, "η": {"r²SCAN": 0.45, "LAK": 0.45, "HSE06": 0.44}}], "other_atoms_within_4_Å": {"columns": "the atom (and its neighbours), its distance from the defect in Å, C_Q in MHz in the perfect film in r²SCAN, the same here in r²SCAN, LAK and HSE06, and η here in r²SCAN", "rows": ["O 90 (In3) 1.42 4.28 3.05 2.74 3.33 0.20", "In 60 (5 O, was 6 O) 2.52 -134 184 184 193 0.67", "In 0 (6 O, was 5 O) 2.58 145 112 111 118 0.63", "In 46 (5 O) 2.73 -246 175 174 184 0.88", "In 14 (6 O) 2.73 237 358 354 373 0.09", "In 51 (5 O, was 6 O) 2.74 -278 371 367 390 0.35", "O 123 (In4) 2.78 2.46 -2.73 -2.63 -2.82 0.71", "O 150 (In4) 2.79 -2.52 1.92 -1.79 2.03 0.98", "O 151 (In3, was In4) 2.83 3.24 2.55 2.36 2.71 0.54", "O 111 (In4) 3.16 -2.51 2.29 2.24 2.39 0.91", "O 129 (In4, was In3) 3.32 4.50 3.27 3.06 3.51 0.94", "O 93 (In5, was In4) 3.41 3.98 2.57 2.36 2.75 0.63", "O 161 (In4) 3.48 2.56 -2.38 -2.25 -2.52 0.86", "O 116 (In3) 3.60 4.52 4.72 4.39 4.96 0.39", "O 86 (In3, was In4) 3.66 5.56 5.39 4.96 5.67 0.66", "O 109 (In5, was In4) 3.66 -1.36 -1.62 -1.51 -1.67 0.89", "In 49 (6 O, was 5 O) 3.74 183 -166 -164 -174 0.88", "O 73 (In4) 3.77 1.70 1.99 -1.88 2.16 0.96", "O 166 (In4) 3.88 2.00 1.84 1.75 1.90 0.60"]}, "run_times": ["r²SCAN ground state, with core levels and field gradients, in VASP, 2 runs (180 to 181 atoms): 620 to 667 s each on 16 vCPUs (AMD EPYC, Intel Xeon).", "LAK ground state, with core levels and field gradients, in VASP (181 atoms): 871 s on 16 vCPUs (AMD EPYC).", "HSE06 ground state, with core levels and field gradients, in VASP (181 atoms): 3,555 s on 16 vCPUs (AMD EPYC)."]}